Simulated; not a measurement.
{"formula": "Cu2ZnSiSe3S", "space_group": "Cm", "property": "quasiparticle band gap", "method": {"name": "G₀W₀ from r²SCAN with the DFT code's correction for the incomplete basis, without phonons or spin–orbit coupling, but for the values that name the coupling", "program": "The DFT code, with the basis correction from", "known_error": "In our tests on 40 compounds of Cu, G₀W₀ from r²SCAN with the basis correction and the self-energy's diagonal alone missed 26 measured band gaps by 0.3 eV on average (by 14% in the median) and by 0.8 at worst, and was too wide in 6 and too narrow in 20. It lay from 0.19 eV below to 0.78 eV above the 14 measured optical gaps, which excitons can lower, and differed from them by 7% in the median. Spin–orbit coupling was included in those tests."}, "notes": ["For the gap with spin–orbit coupling, each band edge is moved as the coupling moves it in r²SCAN."], "values": {"band_gap_eV": 1.85, "gap_type": "direct", "valence_top_at": "Γ", "conduction_bottom_at": "Γ", "least_direct_gap_eV": 1.85, "numerical_error_eV": 0.25, "quasiparticle_weight_at_valence_top": 0.72, "quasiparticle_weight_at_conduction_bottom": 0.79, "gap_between_the_same_states_in_r²SCAN_eV": 1.01, "gap_between_the_same_states_with_bare_exchange_eV": 9.5, "band_gap_with_spin_orbit_eV": 1.83, "least_direct_gap_with_spin_orbit_eV": 1.83}, "structure": {"cell": {"a": 7.674, "b": 7.729, "c": 6.656, "beta": 124.82}, "sites": [["Cu", "4b", 0, 0.235, 0], ["Zn", "2a", 0.4854, 0, 0.4802], ["Si", "2a", 0.9984, 0, 0.4817], ["Se", "2a", 0.6321, 0, 0.2303], ["Se", "4b", 0.1197, 0.2372, 0.736], ["S", "2a", 0.1079, 0, 0.2447]], "relaxed_in": "r²SCAN", "starting_structure": "a calculated one from the Open Quantum Materials Database"}, "ground_state": {"method": "r²SCAN", "program": "dft", "energy_above_hull_meV_per_atom": 10, "band_gap_eV": 1.01, "magnetic_order": "none"}, "notes_on_the_results": {"notes": ["On 72 k-points, with the screening and the empty bands cut off at 100 eV, G₀W₀'s gap is an unconverged 1.47 eV between the final edge states. Extrapolating the mesh, from 32 and 72 points, changes that by +0.03 eV. The DFT code's own correction for the incomplete basis, taken from two further runs on that finer mesh, one without it and one with it and with the program's own choice of bands and screening cutoff, changes it by +0.35 eV. The numerical error is about ±0.25 eV, mostly from the basis. The basis's share of that error isn't measured for this crystal, but is taken as 40% of the correction, and at least 0.25 eV.", "The compact d levels of Cu and Zn converge very slowly with the basis in GW, so where they form a band edge, the gap rests on the DFT code's correction for that basis, and may be off by a few tenths of an eV. Its accuracy isn't established for Zn, where the error may be larger.", "As is usual, this G₀W₀ takes only the self-energy's diagonal, and linearises the quasiparticle equation. The weights Z are from the runs without the basis correction.", "The DFT code gives the quasiparticle levels and their correction for the basis, and our own scripts extrapolate them in k-points and interpolate them onto a denser mesh of k-points."]}, "run_times": {"this_property": ["G₀W₀@r²SCAN quasiparticle energies with their ground state (8 atoms, 32 k-points, 422 bands, 100 eV screening cutoff): 37 s on 4 vCPUs (AMD EPYC).", "G₀W₀@r²SCAN quasiparticle energies with their ground state (8 atoms, 72 k-points, 422 bands, 100 eV screening cutoff): 35 s on 16 vCPUs (AMD EPYC).", "r²SCAN single point with band energies (8 atoms, 60 k-points, bands at 29 k-points): 11 s on 4 vCPUs (Intel Xeon 6975P-C).", "G₀W₀@r²SCAN quasiparticle energies without the basis correction, with their ground state (8 atoms, 72 k-points, 422 bands, 100 eV screening cutoff): 1.8 min on 4 vCPUs (AMD EPYC).", "G₀W₀@r²SCAN quasiparticle energies with the basis correction, with their ground state (8 atoms, 72 k-points, 278 bands, 100 eV screening cutoff): 2.0 min on 4 vCPUs (AMD EPYC).", "r²SCAN+SOC single point with band energies (8 atoms, 60 k-points, with a search for the band edges over many further k-points): 3 s on one H100 GPU.", "Together these used 28 vCPU-minutes and 3 s of an H100."]}}